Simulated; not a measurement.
{"fragment": "CO2", "formula": "CO2", "face": "Al₃Sc(111)", "about": "Part of a network of reactions for the thermal atomic layer deposition of Al3Sc on itself. The slab was cut from the crystal at rev-vdW-DF2's lattice (a = 4.094 Å), and is 7.3 Å thick, with its lowest 50% of atoms held and Al and Sc outermost. In rev-vdW-DF2 it had the lowest surface energy of 9 endings of 5 low-index faces that aren't polar, each in its smallest cell, at chemical potentials midway between those of the film's equilibria with its two neighbouring solids. In rev-vdW-DF2's tests of this slab with Cl, CO and an adatom, a finer k-mesh than the energies' moved an energy of adsorption by up to 0.03 eV (2.3%), a wider cell (where the site was the same) by 0.04 eV (2.8%), and more held layers by 0.11 eV (7.6%), where the percentages are of those energies' mean size.", "method": "Plane-wave PAW DFT. rev-vdW-DF2 made the structures and vibrations, from starts that learned potentials proposed, and r²SCAN+rVV10, optB88-vdW and RPBE are single points on those structures. optB88-vdW is close kin to rev-vdW-DF2, so their agreement shows little, and RPBE has no dispersion, so it binds large fragments too weakly. A star marks what is adsorbed. Each fragment is alone in its cell on a clean face, where a film that grows is crowded and rough. Energies are electronic, with no zero-point energy unless they say so. The slab is Al48Sc16, with its lowest 32 atoms held, in a cell of 1.16 nm² by 22.5 Å, with a dipole correction. Its k-mesh is 2×2 shifted for structures and 3×3 shifted for energies, which are extrapolated from a Gaussian smearing of 0.2 eV. Each energy had a search for lower electronic states. rev-vdW-DF2's also tested for a magnet, and the other methods have spin only where it found one. Free molecules and solids were relaxed in rev-vdW-DF2 too, in cells and meshes of their own, and each method has one cutoff for them and the slab. Atoms count as bonded within 1.22 times the sum of their covalent radii plus 0.1 Å, and hollows of different stacking aren't told apart. Wavenumbers are with the slab held still, so by the reduced mass the stretch of a bond to one of its atoms is too low, by up to about half where that atom is much the lighter.", "search": "The learned potential PET-MAD relaxed 112 starts, which were made by docking it at random sites. It then tried 64 changes to the lowest. Another learned potential relaxed 144 more starts. DFT relaxed 5 of the proposed structures.", "known_errors": ["Against 9 binding energies of H, O and small molecules on Ru, Rh and Ir, derived from measurements, the mean absolute error was 0.33 eV (29% of the mean size) in rev-vdW-DF2, 0.49 (43%) in r²SCAN+rVV10, 0.33 (29%) in optB88-vdW and 0.29 (25%) in RPBE. In rev-vdW-DF2, all of them were too strong. RPBE's error is mostly that of NH₃ and two alkanes, which it binds too weakly or not at all. In rev-vdW-DF2, 7 differences between them of over 0.2 eV (0.61 on average) were 25% off, and 100% had the right sign. So rev-vdW-DF2 missed our pass mark (0.2 eV and 25%, with differences under 50% off and 85% right in sign). Trends between faces are barely tested. No measured case had a halogen, a precursor or a large ligand, or was on Mo or a compound.", "A random 75 early fragments were searched again, about three times as hard and from another seed. In rev-vdW-DF2 that found a state over 0.1 eV lower (3% of a mean formation energy) in 6 of them, by at most 0.8 eV. The larger ones among them had had about 50 to 65 starts on PET-MAD, where later ones have 112."], "first_starts_that_became_something_else_on_PET-MAD": {"CO* + O*": 34}, "adsorption_energy_eV": {"reaction": "CO2(g) → CO2*", "rev-vdW-DF2": -1.23, "r²SCAN+rVV10": -1.32, "optB88-vdW": -1.35, "RPBE": -0.19, "range": "1.16 eV, 113% of their mean size (0.12 eV without RPBE)", "signs": "agree"}, "formation_energy_eV": {"reaction": "2 H2O(g) + CH4(g) → CO2* + 4 H2(g)", "rev-vdW-DF2": 0.75, "r²SCAN+rVV10": 1.0, "optB88-vdW": 0.53, "RPBE": 1.83, "range": "1.30 eV, 127% of their mean size (0.47 eV without RPBE)", "signs": "agree"}, "desorption": {"about": "Whole, by detailed balance with an ideal gas, assuming that every collision sticks with no barrier, on 15 sites a nm². It may react sooner. The adsorbate's atoms vibrate harmonically on a rigid slab, with imaginary modes and those under 50 cm⁻¹ raised to that, which understates the entropy of what is loosely bound.", "°C": [200, 300, 400], "rev-vdW-DF2_zero_point_change_on_adsorbing_eV": -0.01, "free_energy_of_adsorption_at_10_Pa_eV": {"rev-vdW-DF2": [-0.02, 0.24, 0.49], "r²SCAN+rVV10": [-0.11, 0.15, 0.4], "optB88-vdW": [-0.13, 0.12, 0.38]}, "log10_rate_constant_per_s": {"rev-vdW-DF2": [3.9, 6.1, 7.7], "r²SCAN+rVV10": [2.9, 5.3, 7.0], "optB88-vdW": [2.6, 5.1, 6.8], "range": [1.3, 1.0, 0.9]}, "unbound_at_this_structure_or_too_weakly_bound_for_a_rate_in": ["RPBE"]}, "in_rev-vdW-DF2": {"bonded": "O to 1 Al and 1 Sc (×2); C to 1 Al and 1 Sc", "bonds_to_the_slab_Å": {"O1–Al(s)": [1.96], "O1–Sc(s)": [2.22], "C2–Al(s)": [1.95], "C2–Sc(s)": [2.28], "O3–Al(s)": [1.97], "O3–Sc(s)": [2.22]}, "own_bonds_Å": {"O1–C2": 1.36, "C2–O3": 1.35}, "bader_charge_e": -2.17, "bader_charges_e": {"O1": -1.3, "C2": 0.43, "O3": -1.3}, "work_function_eV": {"clean": 4.43, "with_it": 4.52}, "d_band_centre_of_the_bonded_atoms_when_clean_eV": 1.95, "largest_move_of_a_slab_atom_Å": 0.33, "wavenumbers_cm-1": "226 274 304 308 338 532 707 1056 1086", "poses_and_their_eV_above_it_on_the_structures_mesh": [["O to 1 Al and 1 Sc (×2); C to 1 Al and 1 Sc", 0.0], ["C to 1 Al and 1 Sc; O to 1 Al and 1 Sc", 0.39], ["O to 1 Al and 1 Sc (×2); C to 1 Al", 0.43], ["O to 1 Sc; C to 1 Al and 1 Sc; O to 1 Al", 0.49]], "structure_Å": "O1 0.00 0.00 1.39; C2 -1.33 0.08 1.16; O3 -1.96 -1.10 1.38; Sc(s) -0.40 -1.55 -0.14; Al(s) 1.00 1.11 0.12; Al(s) -2.07 1.33 -0.15; Al(s) -3.38 -1.50 0.08"}, "run_times": ["a search for a fragment's poses with the learned potential PET-MAD (67 atoms): 384 s on 16 vCPUs (Intel Xeon).", "relaxations with a learned potential, and not DFT (67 atoms): 24 s on one shared H100.", "rev-vdW-DF2 relaxation of a slab, 6 runs (64 to 67 atoms): 17 to 86 s each on 16 vCPUs (AMD EPYC, Intel Xeon).", "rev-vdW-DF2 single point on a slab, with a search for lower electronic states, 3 runs (64 to 67 atoms): 12 to 306 s each on 16 vCPUs (AMD EPYC, Intel Xeon).", "r²SCAN+rVV10 single point on a slab, with a search for lower electronic states, 2 runs (64 to 67 atoms): 69 to 95 s each on 16 vCPUs (AMD EPYC).", "optB88-vdW single point on a slab, with a search for lower electronic states, 2 runs (64 to 67 atoms): 29 to 37 s each on 16 vCPUs (AMD EPYC, Intel Xeon).", "RPBE single point on a slab, with a search for lower electronic states, 2 runs (64 to 67 atoms): 25 s each on 16 vCPUs (AMD EPYC, Intel Xeon).", "rev-vdW-DF2 force constants of an adsorbate by finite differences in the DFT code (67 atoms): 159 s on 16 vCPUs (AMD EPYC)."]}